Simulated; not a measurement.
{"formula": "CuH", "space_group": "P6_3mc", "property": "relaxed structure and ground state", "method": {"name": "vdW-DF2", "program": "VASP 6.6.1", "in_general": "The crystal is relaxed with density functional theory in VASP, a plane-wave PAW code, using vdW-DF2, a nonlocal van der Waals functional, with spin. DFT starts from a learned potential's guess (PET-MAD or PET-OMat) where that lies near the starting structure, and from the starting structure too where the guess goes far. A few collinear magnetic orders are tried wherever a moment survives, and the relaxation keeps the starting symmetry unless such an order lowers it. All this is at 0 K, for perfectly ordered crystals, without zero-point energy, spin–orbit coupling or a Hubbard U. VASP gives the energies, forces and stresses, and our own optimiser moves the atoms and the cell, with the stress corrected for the finite cutoff."}, "values": {"volume_Å3_per_atom": 9.11, "density_g_per_cm3": 5.88, "formation_energy_eV_per_atom": 0.189, "band_gap_eV": 0.52, "least_direct_gap_eV": 1.97, "magnetic_order": "none"}, "structure": {"cell": {"a": 2.953, "c": 4.826}, "sites": [["Cu", "2b", "1/3", "2/3", 0], ["H", "2b", "1/3", "2/3", 0.3765]], "relaxed_in": "vdW-DF2", "starting_structure": "a measured one from the Crystallography Open Database", "before_relaxation": {"space_group": "P6_3mc", "cell": {"a": 2.893, "c": 4.614}, "sites": [["Cu", "2b", "1/3", "2/3", 0], ["H", "2b", "1/3", "2/3", 0.385]]}}, "measured": ["Measured at an unlisted temperature: a = 2.893 Å and c = 4.614 Å (Wyckoff, Crystal Structures, volume 1, 1963; COD 9008866). The relaxed volume is 9.0% larger. In the measured cell, the relaxed fractional coordinates put every atom within 0.02 Å of its measured place."], "notes_on_the_results": {"notes": ["Relaxed CuH: space group P6_3mc, 4 atoms in the primitive cell, 9.11 Å³ per atom, 5.88 g/cm³", "Neighbours: Cu has 4 H (3 at 1.81 and 1 at 1.82 Å) [CuH₄ tetrahedron]. H has 4 Cu (3 at 1.81 and 1 at 1.82 Å). The shortest Cu–Cu distance is 2.95 Å.", "Formation energy: 0.189 eV per atom, from fcc Cu (space group Fm-3m) and H₂ molecules.", "Magnetism: no moments survive from a start with parallel spins.", "Band gap (vdW-DF2): 0.52 eV, indirect, from a point near k = (0.25, 0.25, 0) to Γ. The least direct gap is 1.97 eV, at a point near k = (0.11, 0.11, 0). Here k is in the reciprocal axes of the conventional cell."]}, "run_times": {"this_calculation": ["VASP, vdW-DF2 single point, 2 runs (4 atoms): 16 s (196 k-points, spin-polarised, light settings) and 23 s (600 k-points) on 16 vCPUs.", "The learned potential PET-OMat, finite-difference Hessian to precondition DFT's relaxation (4 atoms): 9 s on 4 vCPUs (AMD EPYC).", "VASP, vdW-DF2 relaxation (4 atoms, 320 k-points, 5 steps): 46 s on 16 vCPUs (AMD EPYC).", "VASP, vdW-DF2 single point with band energies (4 atoms, 600 k-points, bands at 276 k-points): 32 s on 16 vCPUs (Intel Xeon).", "Together these used 32 vCPU-minutes."]}}